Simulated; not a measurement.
{"formula": "HfZrS6", "space_group": "Pm", "property": "surface energy and band edges", "of": {"face": "(0 0 1)", "terminations": ["2 S, with Hf at 1.55 Å beneath it as cut", "2 S, with Zr at 1.57 Å beneath it as cut"]}, "method": {"name": "r²SCAN+rVV10 on a slab, with HSE06 for the band edges that are marked so", "program": "dft", "known_error": "In our tests on ten faces, ionisation energies were on average 0.4 eV off in HSE06 and 0.8 in r²SCAN, and up to 1.1 and 1.7 too low (MgO), and seven faces' affinities 0.3 and 0.4 eV off on average, and up to 0.9 and 1.2; the surface energy is untested."}, "notes": ["Layers, chains or molecules can stay where they began, with forces under the limit, so the outer atoms' moves are unsure.", "The cut breaks no bond between nearest neighbours.", "The slab's two sides differ, so its energy and stress are their means, and any pair of numbers is in the order of the terminations.", "The slab is bare and stoichiometric. A learned potential (PET-OMat) chose its cut, and r²SCAN+rVV10 relaxed it from the crystal's own positions, with its middle held. A reconstruction may have been missed.", "The values leave out spin–orbit coupling.", "The remaining notes are on the crystal's structure and ground state.", "The gap in r²SCAN+rVV10 is typically 20 to 30% too narrow, by our tests."], "values": {"mean_surface_energy_J_per_m2": 0.17, "cleavage_energy_meV_per_A2": 21.5, "ionisation_energy_eV": [6.4, 6.11], "electron_affinity_eV": [4.99, 4.7], "ionisation_energy_hse06_eV": [6.74, 6.43], "electron_affinity_hse06_eV": [4.78, 4.47], "mean_tensile_surface_stress_averaged_over_directions_N_per_m": -0.1, "outer_atoms_move_out_from_slab_middle_A": [{"S": 0.01}, {"S": 0.0}]}, "structure": {"cell": {"a": 5.125, "b": 3.616, "c": 9.001, "beta": 97.41}, "sites": [["Hf", "1a", 0, 0, 0], ["Zr", "1b", 0.4303, 0.5, 0.6905], ["S", "1a", 0.1865, 0, 0.516], ["S", "1a", 0.478, 0, 0.9007], ["S", "1a", 0.5898, 0, 0.5132], ["S", "1b", 0.2441, 0.5, 0.1722], ["S", "1b", 0.839, 0.5, 0.175], ["S", "1b", 0.9532, 0.5, 0.7931]], "relaxed_in": "r²SCAN+rVV10", "starting_structure": "a calculated one from the Materials Project", "slab": {"atoms": 24, "thickness_A": 26.8, "surface_cell": {"a": 3.62, "b": 5.13, "gamma": 90.0}}}, "ground_state": {"method": "r²SCAN+rVV10", "program": "dft", "energy_above_hull_meV_per_atom": 0, "magnetic_order": "none"}, "run_times": {"this_property": ["The learned potential PET-OMat, first guess at the structure, which DFT may not use (8 atoms): 10 s on 4 vCPUs (Intel Xeon).", "The learned potential PET-OMat, screening and relaxations of candidate slabs (at most 128 atoms, 13 faces): 4.2 min on 16 vCPUs (AMD EPYC).", "r²SCAN+rVV10 single point, 2 runs (24 atoms, 24 k-points, cell with vacuum): 11 to 14 s each on 16 vCPUs (AMD EPYC).", "r²SCAN+rVV10 single point, 3 runs: from 9 s (8 atoms, 72 k-points) to 20 s (16 atoms, 24 k-points, cell with vacuum) on 4 vCPUs (AMD EPYC), summing to 44 s.", "r²SCAN+rVV10 relaxation in a fixed cell, 2 runs (20 k-points, cell with vacuum): 15 s (16 atoms, 4 steps) and 18 s (24 atoms, 3 steps) on 16 vCPUs (AMD EPYC).", "r²SCAN+rVV10 single point with band energies (24 atoms, 24 k-points, bands at 33 k-points, cell with vacuum): 25 s on 16 vCPUs (AMD EPYC).", "r²SCAN+rVV10 single point with band energies, 2 runs (8 atoms, bands at 1 k-point): 9 s (50 k-points) and 13 s (96 k-points) on 4 vCPUs (AMD EPYC).", "HSE06 single point with band energies (8 atoms, 96 k-points, bands at 4 k-points): 35 s on 16 vCPUs (AMD EPYC).", "HSE06 single point (16 atoms, 12 k-points, cell with vacuum): 21 s on 16 vCPUs (AMD EPYC).", "Together these used 1.8 vCPU-hours."]}}